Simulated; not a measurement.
{"formula": "Nd2(CN2)S2", "space_group": "C2/m", "property": "band gap", "method": {"name": "HSE06, without phonons or spin–orbit coupling", "program": "our DFT code", "known_error": "In our tests on six semiconductors with 4f electrons in the core, HSE06's gap was narrower than the measured one, mostly an edge of absorption, by 0.35 eV on average and by up to 0.6."}, "notes": ["HSE06's band edges were sought on its k-mesh, at points where the ground state's bands lie at or near their edges, and where its own levels pointed to a narrower gap. So a place that symmetry doesn't fix is usually taken from those bands, and is only rough.", "Real 4f levels can lie within the gap, and absorb light below it.", "Coordinates of k are in the reciprocal axes of the conventional cell.", "The remaining notes are on the crystal's structure and ground state.", "Nd is calculated as trivalent, with its 4f electrons held in the core, so their moment and levels are left out. Its PAW file is pslibrary's, regenerated with an added f projector that was set by agreement with VASP."], "structure": {"cell": {"a": 9.297, "b": 4.178, "c": 6.993, "beta": 98.47}, "sites": [["Nd", "4i", 0.3189, 0, 0.2531], ["C", "2a", 0, 0, 0], ["N", "4i", 0.1195, 0, 0.9452], ["S", "4i", 0.3719, 0, 0.6615]], "relaxed_in": "r²SCAN", "starting_structure": "a calculated one from the Alexandria database"}, "values": {"band_gap_eV": 3.76, "gap_type": "indirect", "valence_top_at": "zone-boundary point k = (1, 0, 0)", "conduction_bottom_at": "near k = (0.75, 0.23, 0.27)", "least_direct_gap_eV": 3.79, "least_direct_gap_at": "zone-boundary point k = (1, 0, 0)"}, "ground_state": {"method": "r²SCAN", "program": "our DFT code", "energy_above_hull_meV_per_atom": 0, "band_gap_eV": 3.11, "magnetic_order_without_4f_moments": "none"}, "run_times": {"this_property": ["Our DFT code, HSE06 single point with band energies (7 atoms, 50 k-points, bands at 8 k-points): 47 s on 16 vCPUs (Intel Xeon)."]}}